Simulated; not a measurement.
{"title": "On NiCl₂(10-14), one Ni atom takes 1 DME", "sort": "ligand addition", "process": "A model of a step in thermal atomic layer etching. Materials and reagents are varied systematically, so this pair needn't be a known or workable etch.", "surface": "NiCl₂(10-14). The reacting atom is one of the top Ni atoms, chosen for its low coordination. It starts with 5 Cl as neighbours, of which no Cl is terminal.", "notation": "Each energy is that of its equation's right side less the left, so it's negative where energy is released. What isn't in square brackets is a gas. DME is 1,2-dimethoxyethane.", "series": [{"series": "On chlorides, heavier halides and chlorinated surfaces, a metal atom takes 1 DME", "what_changes": "the surface", "here": "NiCl₂(10-14)"}, {"series": "On the (10-14) face of a dichloride of the CdCl₂ type, a metal atom takes 1 DME", "what_changes": "the compound", "here": "NiCl₂"}, {"series": "On NiCl₂(10-14), one Ni atom takes 1 of a neutral base", "what_changes": "the ligand", "here": "DME"}], "method": {"slab": "The slab was cut from the crystal, at r²SCAN+rVV10's lattice, as a stoichiometric and nonpolar one whose ending the learned potential PET-MAD chose. Both its sides were relaxed in r²SCAN+rVV10 before its lowest atoms were held. Its ions start in high spin, all parallel. The searches for lower electronic states keep that order, and no Hubbard U is used. For this record DFT relaxed all but the 18 held atoms of the slab's 72 (Ni₂₄Cl₄₈), in a periodic cell of 12.48 by 12.48 Å at 112° (1.44 nm²) that is 27.5 Å high.", "dft": "Plane-wave PAW DFT in our DFT code, with a cutoff of 570 eV (around which the plane waves fade out), the Γ point alone, Gaussian smearing of 0.02 eV and a dipole correction. Each gas is one molecule in a box, at the same cutoff. Structures were converged on r²SCAN+rVV10's own forces, to 0.03 eV/Å unless a doubt says otherwise, by our optimiser, in which a learned potential only chooses the next point. Each energy is then a single point with a search for lower electronic states, magnetic ones included. The values in HSE06-D3(BJ), rev-vdW-DF2, RPBE and ωB97M-V are such single points on r²SCAN+rVV10's structures, and not those methods' own minima or saddles. RPBE has no dispersion term, so can put a state that dispersion binds, as it does a large adsorbed molecule, far too high.", "search": "Each changed surface was searched with the potential PET-MAD-S 1.6, learned from r²SCAN without spin, with D3(BJ) added, in 144 to 480 relaxations from random starts, short hot dynamics, ligands placed anew and hops of anions. That potential was shown Mg in place of Ni, and Zn for the reacting atom. The lowest forms were then annealed and ranked again by a second learned potential, for further starts. Only forms in which every ligand is whole and bonded to the reacting atom, and no other metal atom has moved by over 1.6 Å, were counted. Those counts include a deeper search, from new starts and with more moves of anions, for the surface without its Ni atom and 2 Cl. The vacancy was also searched without the limit on moves, which gained 0.1 eV at most. Molecules' shapes and spins were searched with the learned potential OrbMol-v2. DFT relaxed the lowest one or few of each, and its own lowest is given. A lower form may exist.", "crystal": "The bulk crystal is NiCl₂ in the space group R-3m, relaxed in r²SCAN+rVV10, with a 7×7×7 mesh of k-points. It starts as a ferromagnet, and its largest moment in μB ends at 1.7 in HSE06-D3(BJ), 1.5 in RPBE, 1.4 in rev-vdW-DF2, 1.6 in r²SCAN+rVV10 and 1.7 in ωB97M-V."}, "known_errors": ["This sort of step hasn't been checked against measurements on surfaces.", "A search with twice the effort and another seed led DFT to a form of one of the changed surfaces over 0.1 eV lower in 11 of 46 repeated cases (by up to 1.33 eV). Those repeats were made without any deeper search. On halides, slabs with 1.5 to 2.1 times the atoms changed 12 cases' energies by 0.076 eV on average (2.1% of their mean size), and by at most 0.22. VASP, on the same structures and where it found the same total moments, changed 26 cases' energies by 0.035 eV on average (1.3% of their mean size), and by at most 0.18. A finer k-mesh changed 24 cases' energies by 0.007 eV on average (0.2% of their mean size), and by at most 0.08.", "With two or more ligands on the atom, one search alone can miss a far lower form. ", "Molecules and crystals passed our check of the changes between like cases, against measured or tabulated enthalpies, which include the vibrations that these energies lack. r²SCAN+rVV10's mean errors, with their shares of the enthalpies' mean size, were 0.17 eV (5%) for 19 sublimations of halides, 0.10 eV (9%) for 13 gaseous dimers and adducts, 0.31 eV (33%) for 9 gas reactions that each exchange two to four F for Cl (half of it from InF₃ alone) and 0.33 eV (35%) for 4 reactions that form gaseous acetylacetonates. In the first two groups its values mostly lie above the enthalpies. On r²SCAN+rVV10's structures the four shares were 4, 8, 50 and 52% in HSE06-D3(BJ); 11, 10, 39 and 46% in rev-vdW-DF2; 43, 42, 41 and 53% in RPBE; 4, 5, 35 and 24% in ωB97M-V.", "Energies are electronic ones, extrapolated to no smearing, with no zero-point, thermal or entropy terms and no spin–orbit coupling. They hold for this slab and coverage, and the slab's size wasn't varied for this case.", "These are differences between minima. No barrier was calculated, nor any decomposition of the ligands, and each gas is the one written molecule, though some would condense or form larger ones."], "values": [{"quantity": "energy to take up the last ligand", "definition": "[the starting surface] + DME → [the surface with 1 DME on its Ni atom]", "eV": {"r²SCAN+rVV10": -1.24, "HSE06-D3(BJ)": -1.03, "rev-vdW-DF2": -0.95, "RPBE": 0.32, "ωB97M-V": -1.37}, "agreement": "The 4 methods with dispersion agree on the sign, and span 0.42 eV, or 34% of r²SCAN+rVV10's value. RPBE, without dispersion, has the opposite sign to r²SCAN+rVV10."}, {"quantity": "energy for the atom to leave with its ligands", "definition": "[the surface with 1 DME on its Ni atom] → [the surface without its Ni atom and 2 Cl] + NiCl₂(DME)", "eV": {"r²SCAN+rVV10": 3.19, "HSE06-D3(BJ)": 2.97, "rev-vdW-DF2": 2.81, "RPBE": 0.72, "ωB97M-V": 3.3}, "agreement": "The 4 methods with dispersion agree on the sign, and span 0.49 eV, or 15% of r²SCAN+rVV10's value. RPBE, without dispersion, has the same sign as r²SCAN+rVV10."}, {"quantity": "energy for the atom to leave as its plain halide", "definition": "[the starting surface] → [the surface without its Ni atom and 2 Cl] + NiCl₂", "eV": {"r²SCAN+rVV10": 3.42, "HSE06-D3(BJ)": 3.31, "rev-vdW-DF2": 2.75, "RPBE": 1.39, "ωB97M-V": 3.47}, "agreement": "The 4 methods with dispersion agree on the sign, and span 0.72 eV, or 21% of r²SCAN+rVV10's value. RPBE, without dispersion, has the same sign as r²SCAN+rVV10."}, {"quantity": "energy of the whole removal from this site", "definition": "[the starting surface] + DME → [the surface without its Ni atom and 2 Cl] + NiCl₂(DME)", "eV": {"r²SCAN+rVV10": 1.95, "HSE06-D3(BJ)": 1.94, "rev-vdW-DF2": 1.86, "RPBE": 1.04, "ωB97M-V": 1.94}, "agreement": "The 4 methods with dispersion agree on the sign, and span 0.09 eV, or 5% of r²SCAN+rVV10's value. RPBE, without dispersion, has the same sign as r²SCAN+rVV10."}, {"quantity": "energy of the whole removal from the bulk crystal", "definition": "[one Ni atom's share of the bulk crystal] + DME → NiCl₂(DME)", "eV": {"r²SCAN+rVV10": 1.14, "HSE06-D3(BJ)": 1.2, "rev-vdW-DF2": 1.14, "RPBE": 0.54, "ωB97M-V": 1.09}, "agreement": "The 4 methods with dispersion agree on the sign, and span 0.11 eV, or 10% of r²SCAN+rVV10's value. RPBE, without dispersion, has the same sign as r²SCAN+rVV10."}], "states": {"about": "All of these are r²SCAN+rVV10's, unless a key names another method. An atom's number is its place in the cell, and a bonded neighbour is any atom within about 1.3 times the sum of the covalent radii. Atoms' moments are Hirshfeld's. A slab's gap and edges are those of the whole thin slab at its k-points, surface states and underside included, so they aren't the material's own. Where a molecule has no bound empty level, its LUMO is a state of its box. The dipole is the whole cell's, and is positive where its positive end is on top. Numbers differ from state to state. Positions are those of the reacting atom, its ligands and their bonded neighbours, or of the atoms around a vacancy, with the vacuum along +z.", "each": [{"state": "the starting surface", "formula": "Ni₂₄Cl₄₈", "bonded_neighbours_Å": {"Ni23": "Cl61 2.30, Cl66 2.30, Cl48 2.32, Cl58 2.41, Cl57 2.41"}, "bonds_that_tie_it_to_the_surface_Å": {"Ni23": [2.3, 2.3, 2.32, 2.41, 2.41]}, "bader_charges_e": {"Ni23": 1.11}, "moments_muB": {"cell": 48.0, "Ni23": 1.62, "sizes on the other Ni": "1.59 to 1.62"}, "gap_eV": {"r²SCAN+rVV10": 1.77, "HSE06-D3(BJ)": 3.66}, "band_edges_from_the_vacuum_eV": {"r²SCAN+rVV10": {"highest_filled": -6.74, "lowest_empty": -4.97}, "HSE06-D3(BJ)": {"highest_filled": -7.54, "lowest_empty": -3.88}}, "dipole_e_Å": 0.0, "positions_Å": "Ni23 9.66 1.98 13.49; Cl48 9.74 2.10 11.17; Cl57 9.17 4.34 13.56; Cl58 12.03 2.41 13.56; Cl61 10.26 -0.20 13.86; Cl66 7.41 1.73 13.87"}, {"state": "the surface with 1 DME on its Ni atom", "formula": "Ni₂₄C₄H₁₀O₂Cl₄₈", "other_starts_relaxed_by_dft_lie_higher_by_eV": [0.02, 0.03, 0.06, 0.19], "bonded_neighbours_Å": {"Ni23": "O73 2.11, Cl66 2.33, Cl61 2.35, Cl48 2.41, Cl57 2.43, Cl58 2.45"}, "bonds_that_tie_it_to_the_surface_Å": {"Ni23": [2.33, 2.35, 2.41, 2.43, 2.45]}, "ligands'_bonds_to_metal_atoms_Å": ["DME: O73–Ni23 2.11, O77–Ni22 2.15"], "rise_from_its_starting_place_Å": 0.15, "bader_charges_e": {"Ni23": 1.17, "O73": -1.13, "O77": -1.11, "sum over the ligands": 0.1}, "moments_muB": {"cell": 48.0, "Ni23": 1.62, "sizes on the other Ni": "1.59 to 1.62"}, "gap_eV": {"r²SCAN+rVV10": 1.63, "HSE06-D3(BJ)": 3.51}, "band_edges_from_the_vacuum_eV": {"r²SCAN+rVV10": {"highest_filled": -5.41, "lowest_empty": -3.78}, "HSE06-D3(BJ)": {"highest_filled": -6.21, "lowest_empty": -2.7}}, "dipole_e_Å": 1.07, "positions_Å": "Ni22 6.87 3.94 13.65; Ni23 9.67 2.05 13.63; Cl48 9.78 2.11 11.22; Cl57 9.22 4.43 13.50; Cl58 12.09 2.42 13.58; Cl61 10.28 -0.21 13.89; Cl66 7.37 1.68 13.51; O73 9.51 2.32 15.72; C74 10.23 3.33 16.42; C75 8.43 1.76 16.45; C76 7.13 2.62 16.47; O77 7.28 3.86 15.76; C78 6.93 5.01 16.54; H79 11.05 3.66 15.79; H80 9.59 4.19 16.64; H81 10.63 2.91 17.35; H82 8.78 1.59 17.47; H83 8.22 0.80 15.98; H84 6.31 2.06 16.01; H85 6.85 2.85 17.50; H86 5.84 5.06 16.67; H87 7.28 5.88 15.99; H88 7.42 4.96 17.51"}, {"state": "DME", "formula": "C₄H₁₀O₂", "bader_charges_e": {"O5": -1.12}}, {"state": "the surface without its Ni atom and 2 Cl", "formula": "Ni₂₃Cl₄₆", "other_starts_relaxed_by_dft_lie_higher_by_eV": [0.0, 1.11], "bonded_neighbours_Å": {"Cl47": "Ni19 2.32, Ni16 2.32", "Cl57": "Ni23 2.20, Ni19 2.41", "Cl56": "Ni22 2.20, Ni16 2.41", "Ni23": "Cl57 2.20, Cl59 2.24, Cl60 2.29, Cl58 2.30", "Ni22": "Cl56 2.20, Cl63 2.24, Cl54 2.29, Cl45 2.29", "Cl59": "Ni23 2.24, Ni17 2.34", "Ni21": "Cl52 2.36, Cl53 2.37, Cl55 2.38, Cl58 2.40, Cl33 2.40, Cl60 2.44", "Ni17": "Cl61 2.29, Cl33 2.32, Cl59 2.34, Cl48 2.39, Cl60 2.41"}, "moments_muB": {"cell": 46.0, "sizes on the other Ni": "1.59 to 1.64"}, "gap_eV": {"r²SCAN+rVV10": 1.41, "HSE06-D3(BJ)": 3.27}, "dipole_e_Å": 0.2, "positions_Å": "Ni17 15.47 -1.84 13.50; Ni21 15.00 0.59 11.11; Ni22 6.77 4.25 13.47; Ni23 12.85 0.17 13.47; Cl47 9.73 2.09 11.12; Cl56 8.97 4.28 13.61; Cl57 12.05 2.21 13.61; Cl59 13.18 -2.00 13.97"}, {"state": "NiCl₂(DME)", "formula": "NiC₄H₁₀O₂Cl₂", "other_starts_relaxed_by_dft_lie_higher_by_eV": [0.06, 0.7, 0.78], "bonded_neighbours_Å": {"Ni1": "O8 2.05, O4 2.05, Cl3 2.16, Cl2 2.16"}, "bader_charges_e": {"Ni1": 1.17, "Cl2": -0.67, "Cl3": -0.67, "O4": -1.11, "O8": -1.11}, "moments_muB": {"molecule": 2.0, "Ni1": 1.7}, "homo_lumo_gap_eV": {"r²SCAN+rVV10": 2.02, "HSE06-D3(BJ)": 4.09}, "positions_Å": "Ni1 8.88 8.11 9.07; Cl2 8.50 9.41 10.76; Cl3 8.78 6.12 8.22; O4 10.74 8.68 8.42; C5 11.79 7.72 8.48; C6 10.57 9.25 7.11; C7 9.37 10.16 7.19; O8 8.26 9.33 7.54; C9 7.05 10.07 7.74; H10 11.84 7.37 9.51; H11 11.57 6.88 7.82; H12 12.73 8.20 8.21; H13 10.40 8.44 6.39; H14 11.47 9.81 6.84; H15 9.52 10.92 7.96; H16 9.18 10.63 6.22; H17 7.17 10.78 8.56; H18 6.28 9.35 7.98; H19 6.80 10.58 6.80"}, {"state": "NiCl₂", "formula": "NiCl₂", "bonded_neighbours_Å": {"Ni1": "Cl3 2.04, Cl2 2.04"}, "bader_charges_e": {"Ni1": 0.99, "Cl3": -0.49}, "moments_muB": {"molecule": 2.0, "Ni1": 1.55, "Cl2": 0.22, "Cl3": 0.22}}]}, "run_times": ["r²SCAN+rVV10 relaxation in our DFT code, with the learned potential PET-MAD choosing the steps, 12 runs (69 to 88 atoms): 137 to 276 s each on 16 vCPUs (AMD EPYC).", "r²SCAN+rVV10 single point in our DFT code, with a search for lower electronic states, 12 runs (69 to 88 atoms): 85 to 236 s each on 16 vCPUs (AMD EPYC, Intel Xeon).", "search for low forms with the learned potential PET-MAD and D3(BJ), 3 runs (69 to 88 atoms): 623 to 751 s each on 16 vCPUs (AMD EPYC, Intel Xeon).", "search for low forms with the learned potential PET-MAD and D3(BJ), 3 runs (69 to 72 atoms): 618 to 865 s each on 32 vCPUs (AMD EPYC, Intel Xeon).", "rev-vdW-DF2 single point in our DFT code, with a search for lower electronic states, 4 runs (69 to 88 atoms): 80 to 119 s each on 16 vCPUs (AMD EPYC).", "RPBE single point in our DFT code, with a search for lower electronic states, 4 runs (69 to 88 atoms): 42 to 70 s each on 16 vCPUs (AMD EPYC).", "HSE06-D3(BJ) single point in our DFT code, with a search for lower electronic states, 4 runs (69 to 88 atoms): 19 to 25 s each on one H200.", "ωB97M-V single point in our DFT code, with a search for lower electronic states, 4 runs (69 to 88 atoms): 49 to 63 s each on one H200.", "anneals by molecular dynamics, and relaxations with a learned potential, and not DFT, 3 runs (69 to 88 atoms): 99 to 121 s each on one shared H100.", "search for a molecule's low forms with the learned potential OrbMol-v2, 3 runs (3 to 19 atoms): 17 to 53 s each on 8 vCPUs (AMD EPYC, Intel Xeon).", "r²SCAN+rVV10 relaxation of a molecule in our DFT code, with the learned potential OrbMol-v2 choosing the steps, 6 runs (3 to 19 atoms): 22 to 131 s each on 16 vCPUs (AMD EPYC).", "r²SCAN+rVV10 single point of a molecule in our DFT code, with a search for lower electronic states, 2 runs (3 to 16 atoms): 47 to 88 s each on 8 vCPUs (AMD EPYC).", "rev-vdW-DF2 single point of a molecule in our DFT code, with a search for lower electronic states, 2 runs (3 to 16 atoms): 30 to 54 s each on 8 vCPUs (AMD EPYC).", "RPBE single point of a molecule in our DFT code, with a search for lower electronic states, 2 runs (3 to 16 atoms): 15 to 25 s each on 8 vCPUs (AMD EPYC).", "HSE06-D3(BJ) single point of a molecule in our DFT code, with a search for lower electronic states, 3 runs (3 to 19 atoms): 13 to 19 s each on one H200.", "ωB97M-V single point of a molecule in our DFT code, with a search for lower electronic states, 3 runs (3 to 19 atoms): 20 to 24 s each on one H200.", "r²SCAN+rVV10 single point of a molecule in our DFT code, with a search for lower electronic states, 4 runs (19 atoms): 65 to 179 s each on 16 vCPUs (AMD EPYC).", "rev-vdW-DF2 single point of a molecule in our DFT code, with a search for lower electronic states (19 atoms): 39 s on 16 vCPUs (AMD EPYC).", "RPBE single point of a molecule in our DFT code, with a search for lower electronic states (19 atoms): 26 s on 16 vCPUs (AMD EPYC).", "r²SCAN+rVV10 single point of the bulk crystal in our DFT code, with a search for lower electronic states (3 atoms): 4 s on 16 vCPUs (AMD EPYC).", "rev-vdW-DF2 single point of the bulk crystal in our DFT code, with a search for lower electronic states (3 atoms): 5 s on 16 vCPUs (AMD EPYC).", "RPBE single point of the bulk crystal in our DFT code, with a search for lower electronic states (3 atoms): 4 s on 16 vCPUs (AMD EPYC).", "HSE06-D3(BJ) single point of the bulk crystal in our DFT code, with a search for lower electronic states (3 atoms): 46 s on 16 vCPUs (AMD EPYC).", "ωB97M-V single point of the bulk crystal in our DFT code, with a search for lower electronic states (3 atoms): 14 s on one H200."]}